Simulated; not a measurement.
{"material": "amorphous Si₀.₆Ho₀.₄O₁.₈ on Si", "family": "amorphous insulators on silicon, germanium and other cubic channels", "design": {"channel": "Si", "host": "Si", "guest": "Ho", "share": 0.4, "nitrogen": 0}, "what": "one cell of amorphous Si₀.₆Ho₀.₄O₁.₈", "formula": "Ho16O72Si24", "method": "Quenched from the melt with the learned potential PET-MAD, which also gave the vibrations, and relaxed with its cell in r²SCAN (our DFT code). The gap with vibrations is from one snapshot, so its difference from the gap at rest is noisy. A gap is at Γ. It passes over one filled level for every 20 anions, and up to as many empty ones that are spread over fewer than ten atoms. The optical permittivity is from r²SCAN in VASP.", "check_against_measurements": {"summary": "This method failed its check, against internal photoemission from one group on 12 channels and photoemission from seven groups on silicon. Between channels, a change in the insulator's conduction edge over the channel's valence edge was 0.68 eV off (root mean square), where 0.5 was allowed and predicting no change gives 0.70. A change of insulator was 0.69 eV off for electrons, against 0.64, and 0.87 for holes, against 0.92. Without silica, both were about twice as far off as predicting no change. Against internal photoemission, the conduction edges of insulators other than silica lay 0.5 eV too low on silicon, on average, and 0.5 eV too high on germanium. Barriers for holes were 0.7 eV too high on average, and Al₂O₃'s and HfO₂'s on silicon 0.9 to 2.3 eV too high. Nine of the alloy channels weren't compared, SiGe among them. The channel's gap, which the barrier for electrons subtracts, is unchecked, as are the density, the permittivity and the bonds.", "properties": {}}, "known_limit": "Where our DFT code holds a lanthanide's 4f shell in the core, it uses pslibrary's PAW files with an added f projector. That projector was set by agreement with VASP, so a repeat in VASP isn't wholly independent.", "caveats": ["The learned potential treated Ho as Y. DFT has Ho with its 4f shell in the core, so the edges leave out any 4f levels.", "By our own rule, a cell is partly crystallised if its cations' strongest Bragg peak is over half a perfect crystal's. Glassy ones have 0.15 to 0.4 of it, and some lie between.", "The hybrid's gaps of these glasses can miss those of real films by about 2 eV either way. Silica's is 9.9 eV against a measured 8.9 (Afanas'ev and Stesmans, 2000)."], "quench_ps": 13.8, "partly_crystallised": false, "density_g_cm3": 4.809, "optical_permittivity_zz": 2.822, "gap_ev": {"r2scan": 4.745, "hse06": 5.827, "dielectric_dependent_pbe0": 7.591, "dielectric_dependent_pbe0_with_vibrations": 7.074}, "cations": {"Ho": {"anions_around": 6.375, "median_bond_angstrom": 2.316}, "Si": {"anions_around": 4.0, "median_bond_angstrom": 1.627}}, "largest_force_left_ev_angstrom": 0.026, "structure_from_learned_potential": {"lattice_angstrom": [[11.604, 0.0, 0.0], [0.0, 11.604, 0.0], [0.0, 0.0, 11.604]], "sites_fractional": [["Si", 0.1154, 0.3086, 0.2509], ["Ho", 0.1232, 0.133, 0.9901], ["O", 0.7896, 0.9507, 0.9885], ["Si", 0.4769, 0.5868, 0.5493], ["O", 0.2714, 0.5824, 0.9438], ["O", 0.7771, 0.4046, 0.3483], ["Si", 0.0129, 0.2192, 0.7076], ["Si", 0.6752, 0.8708, 0.9536], ["Si", 0.6018, 0.0192, 0.7309], ["O", 0.2414, 0.804, 0.8919], ["Si", 0.6676, 0.4055, 0.2673], ["O", 0.0393, 0.2899, 0.5961], ["O", 0.8919, 0.7085, 0.1292], ["O", 0.4853, 0.0868, 0.7461], ["O", 0.3585, 0.2639, 0.2409], ["O", 0.172, 0.9534, 0.0711], ["O", 0.9739, 0.0868, 0.6549], ["O", 0.1385, 0.227, 0.3596], ["O", 0.6864, 0.3078, 0.1706], ["Si", 0.709, 0.9161, 0.5168], ["O", 0.4509, 0.9938, 0.3743], ["O", 0.0615, 0.9474, 0.502], ["O", 0.244, 0.8071, 0.4903], ["Si", 0.1431, 0.9392, 0.2066], ["O", 0.7207, 0.7818, 0.4872], ["Si", 0.9629, 0.5967, 0.4604], ["O", 0.8804, 0.9021, 0.3218], ["O", 0.8329, 0.081, 0.1872], ["O", 0.7798, 0.2437, 0.5544], ["O", 0.0413, 0.0329, 0.2268], ["O", 0.1156, 0.2004, 0.7986], ["Si", 0.523, 0.7877, 0.132], ["Si", 0.5654, 0.0732, 0.3694], ["Ho", 0.8821, 0.6656, 0.9098], ["O", 0.557, 0.4017, 0.346], ["O", 0.2158, 0.4735, 0.5991], ["Si", 0.1782, 0.674, 0.9056], ["Si", 0.9506, 0.0246, 0.5282], ["O", 0.0671, 0.5876, 0.1879], ["Ho", 0.6136, 0.3529, 0.5251], ["Ho", 0.7532, 0.4108, 0.8813], ["Si", 0.5659, 0.5351, 0.0811], ["O", 0.3881, 0.6431, 0.6383], ["O", 0.8041, 0.5503, 0.7844], ["O", 0.2585, 0.0156, 0.8478], ["O", 0.9222, 0.1026, 0.4119], ["Ho", 0.771, 0.7639, 0.2982], ["O", 0.3046, 0.3069, 0.0025], ["O", 0.5609, 0.8903, 0.0373], ["Si", 0.6176, 0.1941, 0.1281], ["Ho", 0.3892, 0.4699, 0.3049], ["O", 0.7236, 0.0983, 0.7345], ["O", 0.6331, 0.9268, 0.8326], ["O", 0.0909, 0.8073, 0.2154], ["Ho", 0.3745, 0.8086, 0.3498], ["Ho", 0.3503, 0.9402, 0.0096], ["O", 0.0462, 0.9369, 0.859], ["Ho", 0.3847, 0.4421, 0.9169], ["Si", 0.1733, 0.907, 0.8188], ["O", 0.588, 0.4747, 0.9572], ["Ho", 0.8781, 0.9594, 0.7892], ["O", 0.9309, 0.1183, 0.9753], ["O", 0.0722, 0.7041, 0.0002], ["O", 0.9891, 0.3693, 0.273], ["O", 0.8827, 0.257, 0.7655], ["O", 0.9771, 0.693, 0.5581], ["O", 0.8981, 0.4921, 0.5258], ["O", 0.6124, 0.5567, 0.5792], ["O", 0.5356, 0.6687, 0.0633], ["O", 0.8356, 0.9558, 0.5701], ["Si", 0.3195, 0.3867, 0.6105], ["Ho", 0.3034, 0.1379, 0.392], ["O", 0.3893, 0.8198, 0.1529], ["O", 0.5913, 0.1073, 0.2326], ["O", 0.6128, 0.9423, 0.6147], ["O", 0.5457, 0.186, 0.4483], ["O", 0.1998, 0.4288, 0.2695], ["Si", 0.1589, 0.5626, 0.2913], ["O", 0.325, 0.1039, 0.0781], ["Ho", 0.9308, 0.318, 0.4506], ["Ho", 0.1895, 0.6535, 0.616], ["O", 0.7184, 0.7435, 0.9565], ["Ho", 0.3116, 0.1545, 0.7141], ["O", 0.8494, 0.7857, 0.76], ["Ho", 0.8855, 0.501, 0.1879], ["O", 0.7023, 0.149, 0.0248], ["O", 0.6784, 0.9958, 0.4067], ["O", 0.2627, 0.036, 0.5621], ["O", 0.6711, 0.5242, 0.1822], ["Si", 0.7632, 0.2287, 0.6911], ["O", 0.6653, 0.3201, 0.7257], ["O", 0.4506, 0.4757, 0.1294], ["Si", 0.8221, 0.0784, 0.0468], ["O", 0.2755, 0.6331, 0.288], ["O", 0.0955, 0.5721, 0.4154], ["O", 0.3107, 0.259, 0.5515], ["O", 0.2417, 0.9594, 0.3006], ["Si", 0.1901, 0.9182, 0.5529], ["O", 0.5037, 0.2356, 0.0628], ["O", 0.4313, 0.4425, 0.5356], ["Ho", 0.794, 0.6512, 0.6306], ["O", 0.3572, 0.3532, 0.744], ["O", 0.5905, 0.7915, 0.2505], ["Si", 0.9168, 0.0278, 0.2863], ["O", 0.8858, 0.6255, 0.3463], ["O", 0.1746, 0.866, 0.6847], ["O", 0.1081, 0.6492, 0.7902], ["Si", 0.0304, 0.7144, 0.1342], ["O", 0.1162, 0.2546, 0.1256], ["O", 0.8633, 0.4917, 0.0059], ["Si", 0.3673, 0.2336, 0.1039], ["O", 0.4577, 0.6348, 0.4183]]}, "structure_after_r2scan": {"lattice_angstrom": [[11.868, 0.018, -0.314], [0.018, 11.501, -0.252], [-0.314, -0.252, 11.309]], "sites_fractional": [["Si", 0.1154, 0.3121, 0.2559], ["Ho", 0.09, 0.1267, 0.0035], ["O", 0.7627, 0.9298, 0.0712], ["Si", 0.4734, 0.591, 0.5567], ["O", 0.2699, 0.5932, 0.9553], ["O", 0.7886, 0.3748, 0.2963], ["Si", 0.9976, 0.2328, 0.7257], ["Si", 0.675, 0.867, 0.9694], ["Si", 0.6258, 0.0032, 0.7322], ["O", 0.2442, 0.8156, 0.8987], ["Si", 0.663, 0.4029, 0.2515], ["O", 0.0218, 0.3044, 0.6147], ["O", 0.9007, 0.7084, 0.1161], ["O", 0.5065, 0.0629, 0.7367], ["O", 0.38, 0.2732, 0.2442], ["O", 0.1668, 0.9455, 0.0715], ["O", 0.9715, 0.0964, 0.6636], ["O", 0.1611, 0.2143, 0.3402], ["O", 0.6129, 0.3073, 0.1534], ["Si", 0.7261, 0.904, 0.5165], ["O", 0.4585, 0.9847, 0.3697], ["O", 0.0723, 0.9579, 0.5047], ["O", 0.2455, 0.805, 0.4829], ["Si", 0.1415, 0.9361, 0.2085], ["O", 0.736, 0.7743, 0.4627], ["Si", 0.9629, 0.6071, 0.45], ["O", 0.8742, 0.9158, 0.3167], ["O", 0.8454, 0.1144, 0.1976], ["O", 0.766, 0.258, 0.5463], ["O", 0.0393, 0.0296, 0.225], ["O", 0.0817, 0.217, 0.8369], ["Si", 0.5169, 0.7888, 0.1187], ["Si", 0.5672, 0.0687, 0.3784], ["Ho", 0.8765, 0.6627, 0.9116], ["O", 0.5785, 0.4245, 0.3548], ["O", 0.2162, 0.47, 0.5932], ["Si", 0.1823, 0.6843, 0.9046], ["Si", 0.9595, 0.0265, 0.5342], ["O", 0.0709, 0.5804, 0.1807], ["Ho", 0.5951, 0.3556, 0.5324], ["Ho", 0.7383, 0.419, 0.869], ["Si", 0.5646, 0.5381, 0.0751], ["O", 0.3851, 0.6436, 0.6464], ["O", 0.7985, 0.5495, 0.7725], ["O", 0.2734, 0.0262, 0.8465], ["O", 0.9317, 0.1113, 0.4219], ["Ho", 0.7805, 0.7684, 0.2658], ["O", 0.3357, 0.3131, 0.0008], ["O", 0.5462, 0.8851, 0.0175], ["Si", 0.5955, 0.1698, 0.1288], ["Ho", 0.3974, 0.4722, 0.3041], ["O", 0.7325, 0.0925, 0.7129], ["O", 0.6808, 0.9461, 0.8531], ["O", 0.0932, 0.8035, 0.221], ["Ho", 0.3722, 0.8045, 0.3478], ["Ho", 0.3432, 0.9667, 0.0291], ["O", 0.0613, 0.9568, 0.8502], ["Ho", 0.3815, 0.4574, 0.9146], ["Si", 0.185, 0.9178, 0.8174], ["O", 0.5772, 0.4699, 0.9479], ["Ho", 0.8879, 0.9615, 0.789], ["O", 0.8978, 0.0723, 0.9691], ["O", 0.0726, 0.7055, 0.9922], ["O", 0.0047, 0.3794, 0.3054], ["O", 0.8648, 0.2672, 0.7693], ["O", 0.9743, 0.7043, 0.5541], ["O", 0.8914, 0.5059, 0.5112], ["O", 0.6039, 0.5561, 0.5922], ["O", 0.527, 0.6677, 0.0435], ["O", 0.8542, 0.9455, 0.5686], ["Si", 0.3196, 0.3853, 0.6065], ["Ho", 0.3179, 0.1353, 0.3894], ["O", 0.3904, 0.825, 0.1503], ["O", 0.6087, 0.0982, 0.2467], ["O", 0.6456, 0.9014, 0.6303], ["O", 0.5296, 0.1863, 0.4509], ["O", 0.207, 0.4272, 0.2753], ["Si", 0.1626, 0.5619, 0.2925], ["O", 0.2664, 0.127, 0.0954], ["Ho", 0.917, 0.3254, 0.4579], ["Ho", 0.1949, 0.6547, 0.6079], ["O", 0.7158, 0.7379, 0.9534], ["Ho", 0.3467, 0.1475, 0.7141], ["O", 0.8602, 0.783, 0.7666], ["Ho", 0.8949, 0.4838, 0.1838], ["O", 0.6888, 0.1374, 0.032], ["O", 0.6791, 0.0055, 0.435], ["O", 0.2805, 0.0328, 0.5625], ["O", 0.6753, 0.5228, 0.1707], ["Si", 0.7538, 0.228, 0.6828], ["O", 0.6488, 0.3069, 0.7224], ["O", 0.4548, 0.4886, 0.132], ["Si", 0.8039, 0.0656, 0.065], ["O", 0.2766, 0.6324, 0.2884], ["O", 0.0971, 0.5862, 0.4147], ["O", 0.3158, 0.2524, 0.5517], ["O", 0.2448, 0.9596, 0.3029], ["Si", 0.2001, 0.92, 0.5499], ["O", 0.4702, 0.1427, 0.0676], ["O", 0.4229, 0.4448, 0.5277], ["Ho", 0.7991, 0.6555, 0.6229], ["O", 0.3664, 0.3558, 0.7424], ["O", 0.6007, 0.7909, 0.2324], ["Si", 0.9215, 0.0388, 0.2897], ["O", 0.89, 0.6258, 0.3265], ["O", 0.1873, 0.868, 0.6817], ["O", 0.1242, 0.6542, 0.7777], ["Si", 0.036, 0.7087, 0.1293], ["O", 0.0817, 0.2788, 0.1196], ["O", 0.8568, 0.4857, 0.9994], ["Si", 0.3591, 0.2291, 0.107], ["O", 0.4575, 0.6428, 0.4253]]}, "run_times": ["r²SCAN and HSE06 on the channel's crystal in our DFT code (8 atoms): 26 s on 16 vCPUs (Intel Xeon).", "melt, quench and vibrations of the glass with PET-MAD, 6 runs (112 atoms): 2,403 to 2,603 s each on 4 vCPUs (AMD EPYC).", "r²SCAN relaxation of the glass in our DFT code, 6 runs (112 atoms): 119 to 552 s each on 16 vCPUs (AMD EPYC, Intel Xeon).", "levels of the glass in our DFT code, once with HSE06 and twice with dielectric-dependent PBE0, 6 runs (112 atoms): 223 to 451 s each on 16 vCPUs (AMD EPYC, Intel Xeon).", "melt and quench of the insulator on the channel with PET-MAD, 10 runs (230 atoms): 1,124 to 1,231 s each on 16 vCPUs (AMD EPYC).", "r²SCAN relaxation of the stack in our DFT code, 10 runs (230 atoms): 161 to 408 s each on 16 vCPUs (AMD EPYC, Intel Xeon)."]}